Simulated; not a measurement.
{"formula": "Cu2Se", "space_group": "P4_32_12", "property": "effective masses", "method": {"name": "r²SCAN without spin–orbit coupling or phonons, as the bare bands' conductivity masses, averaged over each edge's carriers at 300 K", "program": "The DFT code and BoltzTraP2 26.3.1"}, "notes": ["A carrier's mass is the harmonic mean over directions.", "The distance to the next band is the least at one k-point, among the states within 0.1 eV of the edge.", "Coordinates of k are in the reciprocal axes of the conventional cell.", "The remaining notes are on the crystal's structure and ground state.", "r²SCAN puts Cu's and Ag's filled d levels too high, so such a compound's gap is typically 0.6 to 1.1 eV too narrow, and can close."], "caution": "Some of these results are doubtful; see the notes after them.", "values": {"electron_mass_mₑ": 0.28, "electron_masses_by_direction_mₑ": {"in the ab plane": 0.3, "along c": 0.24}, "electron_density_of_states_mass_mₑ": 0.28, "effective_density_of_conduction_states_at_300_K_per_cm3": 3.7e+18, "conduction_bottom_at": "Γ", "distance_to_the_next_conduction_band_eV": 0.19, "hole_mass_mₑ": 1.3, "hole_masses_by_direction_mₑ": {"in the ab plane": 1.2, "along c": 1.4}, "hole_density_of_states_mass_mₑ": 3.3, "effective_density_of_valence_states_at_300_K_per_cm3": 1.5e+20, "valence_top_at": "near k = (0.15, 0.15, 0)", "distance_to_the_next_valence_band_eV": 0.19}, "measured": ["Measured on Cu2Se (phase not stated): hole mass 0.5 m_e (300 K, approximate).", "Measured on Cu2Se (phase not stated): hole mass 0.5 m_e (300 K)."], "structure": {"cell": {"a": 4.267, "c": 10.773}, "sites": [["Cu", "8b", 0.0724, 0.3937, 0.0818], ["Se", "4a", 0.9044, 0.9044, 0]], "relaxed_in": "r²SCAN", "starting_structure": "a calculated one from the Open Quantum Materials Database"}, "ground_state": {"method": "r²SCAN", "program": "dft", "energy_above_hull_meV_per_atom": 64, "magnetic_order": "none"}, "notes_on_the_results": {"notes": ["The gap of these bands, 0.58 eV, is well under HSE06's with spin–orbit coupling, 1.25, so a light band's mass is probably too light.", "The remaining notes are on the crystal's structure and ground state.", "Only estimates put some other structures of this formula higher, so one may still be lower. They rest partly on stored DFT results in the DFT code's r²SCAN+rVV10, shifted by a fit to the scale of the DFT code's r²SCAN, and partly on structures that a learned potential relaxed, and DFT didn't."], "on_the_method": {"known_error": "These bands' gap is far from HSE06's, which our tests don't cover, and a light band's mass can then be off by a factor of two or more."}}, "run_times": {"this_property": ["r²SCAN single point with band energies, 2 runs (12 atoms, 100 k-points): 26 s (bands at 40 k-points) and 39 s (bands at 73 k-points) on 4 vCPUs (Intel Xeon).", "r²SCAN single point with band energies, 4 runs (12 atoms, 100 k-points): from 10 s (bands at 179 k-points) to 75 s (bands at 320 k-points) on 16 vCPUs, summing to 2.9 min.", "BoltzTraP2, band interpolation and Boltzmann transport (12 atoms, 5 bands, 498 irreducible k-points): 16 s on 4 vCPUs (AMD EPYC).", "Together these used 51 vCPU-minutes."]}}